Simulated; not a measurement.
{"formula": "BaPbMnS3", "space_group": "Cmcm", "property": "effective masses", "method": {"name": "r²SCAN+rVV10 without spin–orbit coupling or phonons, as the bare bands' conductivity masses, averaged over each edge's carriers at 300 K", "program": "The DFT code and BoltzTraP2 26.3.1", "known_error": "We have no test on magnets, whose masses depend strongly on the functional."}, "notes": ["A carrier's mass is the harmonic mean over directions.", "The distance to the next band is the least at one k-point, among the states within 0.1 eV of the edge.", "Spin–orbit coupling on its heavy atoms can change the masses markedly.", "The moments are held in their order, which a real crystal may have lost at 300 K. Another order, even of nearly the same energy, can halve or double a heavy mass.", "The remaining notes are on the crystal's structure and ground state.", "Without spin–orbit coupling, the gap in r²SCAN+rVV10 of a compound of Pb, Bi or Po can be far wider than the real one, as it is in PbTe and Bi₂Te₃.", "With spin–orbit coupling a gap in r²SCAN+rVV10 is usually too narrow, so it needn't be nearer the real one than the gap without.", "r²SCAN+rVV10 can choose the wrong magnetic order, or give one to a crystal that really has none."], "structure": {"cell": {"a": 4.156, "b": 13.693, "c": 11.129}, "sites": [["Ba", "4c", 0, 0.254, 0.25], ["Pb", "4a", 0, 0, 0], ["Mn", "4c", 0, 0.5329, 0.25], ["S", "4c", 0, 0.9341, 0.25], ["S", "8f", 0, 0.3601, 0.5818]], "relaxed_in": "r²SCAN+rVV10", "starting_structure": "a calculated one from the Open Quantum Materials Database"}, "values": {"electron_mass_mₑ": 0.86, "electron_masses_by_direction_mₑ": {"along c": 0.36, "along a": 2.1, "along b": 4.4}, "electron_density_of_states_mass_mₑ": 2.5, "effective_density_of_conduction_states_at_300_K_per_cm3": 9.9e+19, "distance_to_the_next_conduction_band_of_its_spin_eV": 0.0, "hole_mass_mₑ": 0.82, "hole_masses_by_direction_mₑ": {"along c": 0.36, "along a": 2.0, "along b": 2.6}, "hole_density_of_states_mass_mₑ": 1.4, "effective_density_of_valence_states_at_300_K_per_cm3": 4.3e+19, "distance_to_the_next_valence_band_of_its_spin_eV": 0.1}, "ground_state": {"method": "r²SCAN+rVV10", "program": "dft", "energy_above_hull_meV_per_atom": 76, "magnetic_order": "antiferromagnetic"}, "notes_on_the_results": {"notes": ["The magnetic cell is twice as large as the crystal's primitive cell. That folds the bands, so the next band can be the same one, brought from another wavevector."]}, "run_times": {"this_property": ["r²SCAN+rVV10 single point with band energies, 7 runs (24 atoms, 72 k-points, spin-polarised): from 11 s (bands at 1 k-point) to 5.0 min (bands at 218 k-points) on 16 vCPUs, summing to 14 min.", "BoltzTraP2, band interpolation and Boltzmann transport (24 atoms, 18 bands, 723 irreducible k-points): 22 s on 4 vCPUs (AMD EPYC).", "Together these used 3.9 vCPU-hours."]}}